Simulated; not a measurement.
{"formula": "Rb2NpI2Cl4", "space_group": "C2/m", "property": "relaxed structure and formation energy", "method": {"name": "r²SCAN+rVV10", "program": "dft", "known_error": "On compounds of Pa to Cm in our tests, with or without rVV10, it missed over 50 measured formation enthalpies by 0.07 to 0.08 eV per atom and 147 volumes by 2.2% on average."}, "notes": ["A learned potential took the relaxation's first steps, and DFT finished it. No distortion of lower symmetry was looked for, except any that an order of spins or orbitals brings, so the crystal may be unstable against one.", "The values with spin–orbit coupling rest on a further run, with no atom moved and the spins started along c. All the others leave it out. With Pa to Cm we haven't tested the coupling's effect on the formation energy against measurement, and it can differ much between functionals and between programs.", "The hull is built from a list of measured and predicted phases of these elements, in the same method. Most of those were relaxed by a learned potential and then loosely by DFT, which in a few left the potential's cell as it was.", "In our tests the cohesive energies of Th to Cm missed by up to 1 eV per atom.", "The formation energy is relative to bcc Rb, α-Np, solid I₂ and Cl₂ molecules.", "Our list of phases has no other structure of this formula, so none was compared.", "A partly filled 5f shell has several states in r²SCAN, and a calculation can end in one that is up to 0.1 eV per atom above the lowest, with another gap and another ranking of the magnetic orders. An order of the 5f electrons can distort a crystal far more here than it really does: in our tests it strained a cubic one by 3.5%.", "The moments on neptunium are the spins alone, without the orbital moment, which opposes the spin and is usually as large or larger. The real moments on neptunium, and their order, may be quite different, or they may vanish.", "Neptunium has no stable isotope, so this crystal is radioactive.", "Its gap is called direct or indirect in the zone of the magnetic cell, which is twice as large as the crystal's primitive cell and folds its bands. r²SCAN puts the filled 5f levels of neptunium too high and the empty ones too low, so the real gap may be much wider than r²SCAN's, as it was by 1.5 to 2 eV in our tests of three dioxides.", "r²SCAN+rVV10 can choose the wrong magnetic order, or give one to a crystal that really has none."], "caution": "Some of these results are doubtful; see the notes after them.", "structure": {"cell": {"a": 13.456, "b": 7.463, "c": 7.678, "beta": 123.66}, "sites": [["Rb", "4i", 0.2452, 0, 0.6957], ["Np", "2a", 0, 0, 0], ["I", "4i", 0.265, 0, 0.1926], ["Cl", "8j", 0.0366, 0.2421, 0.2731]], "relaxed_in": "r²SCAN+rVV10", "before_relaxation": {"source": "a calculated one from the Alexandria database", "space_group": "I4/mmm", "cell": {"a": 7.833, "c": 11.545}, "sites": [["Rb", "4d", 0, 0.5, 0.25], ["Np", "2a", 0, 0, 0], ["I", "4e", 0, 0, 0.2631], ["Cl", "8h", 0.234, 0.234, 0]]}}, "values": {"formation_energy_eV_per_atom": -2.009, "energy_above_hull_meV_per_atom": 39, "cohesive_energy_eV_per_atom": 3.65, "band_gap_eV": 1.43, "gap_is_direct": true, "least_direct_gap_eV": 1.43, "density_g_per_cm3": 4.16, "volume_Å3_per_atom": 35.66, "magnetic_order": "antiferromagnetic", "kind_of_order_is_decided_in_this_method": false, "net_moment_μB_per_formula_unit": 0.0, "formation_energy_with_spin_orbit_eV_per_atom": -2.02, "band_gap_with_spin_orbit_eV": 1.54, "dimensions_of_bonding": 3, "is_polar": false, "nearest_neighbours_Å": {"Np–Cl": 2.6, "Np–I": 3.01, "Rb–Cl": 3.4}, "neighbours": {"Rb": "4 Cl (2 at 3.40 and 2 at 3.41 Å) and 4 I (1 at 3.67, 2 at 3.85 and 1 at 4.02 Å)", "Np": "4 Cl at 2.60 Å and 2 I at 3.01 Å [NpCl₄I₂ octahedron]", "I": "1 Np at 3.01 Å and 4 Rb (1 at 3.67, 2 at 3.85 and 1 at 4.02 Å)", "Cl": "1 Np at 2.60 Å and 2 Rb at 3.40 and 3.41 Å"}, "lowest_mixture_of_other_formulas": [{"formula": "Rb2NpCl5", "space_group": "Pnma", "share_of_atoms": 0.444, "formation_energy_eV_per_atom": -2.46, "structure_is_by_analogy": true}, {"formula": "NpCl3", "space_group": "P6_3/m", "share_of_atoms": 0.222, "formation_energy_eV_per_atom": -2.533, "structure_is_from": "the Materials Project"}, {"formula": "RbI3", "space_group": "Pnma", "share_of_atoms": 0.222, "formation_energy_eV_per_atom": -0.905, "structure_is_from": "the Materials Project"}, {"formula": "RbI", "space_group": "Fm-3m", "share_of_atoms": 0.111, "formation_energy_eV_per_atom": -1.71, "structure_is_from": "the Materials Project"}], "energy_above_that_mixture_meV_per_atom": 39}, "notes_on_the_results": {"notes": ["The crystal's relaxation began in space group I4/mmm with 9 atoms in the primitive cell, and didn't keep that symmetry.", "The magnetic order is undecided, since the lowest states are too close to rank with confidence.", "The gap depends on the order: in r²SCAN+rVV10 and on the same k-points, another state, with a net moment of 3.0 μB per formula unit, has a gap that is 0.11 eV narrower."]}, "run_times": {"relaxation_and_ground_state": ["The learned potential PET-OMat, first guess at the structure, which DFT may not use (9 atoms): 7 s on 4 vCPUs (Intel Xeon).", "r²SCAN+rVV10 single point, 6 runs: from 19 s (9 atoms, 75 k-points, light settings) to 65 s (18 atoms, 32 k-points, spin-polarised, light settings) on 4 vCPUs (Intel Xeon), summing to 4.5 min.", "r²SCAN+rVV10 single point, 3 runs (18 atoms, 32 k-points, spin-polarised, light settings): 18 to 51 s each on 16 vCPUs (Intel Xeon), summing to 1.8 min.", "r²SCAN+rVV10 relaxation, 5 runs (spin-polarised): from 30 s (9 atoms, 5×5×5 k-mesh, 2 steps) to 10 min (18 atoms, 15 k-points, 20 steps) on 16 vCPUs (Intel Xeon), summing to 17 min.", "r²SCAN+rVV10 single point with band energies, 3 runs (18 atoms, spin-polarised): from 48 s (15 k-points, bands at 10 k-points) to 2.2 min (64 k-points, bands at 60 k-points) on 16 vCPUs (Intel Xeon), summing to 4.4 min.", "r²SCAN+rVV10+SOC single point with band energies, 2 runs (18 atoms, 15 k-points): 6.8 min (bands at 10 k-points) and 54 min (with a search for the band edges over many further k-points) on 16 vCPUs (Intel Xeon).", "Together these used 23 vCPU-hours."]}}